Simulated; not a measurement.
{"formula": "LaAu2Zn", "space_group": "Cmcm", "property": "relaxed structure and formation energy", "method": {"name": "r²SCAN", "program": "our DFT code", "known_error": "On alloys and other crystals with few anions or none in our tests, it missed measured formation enthalpies by 0.05 eV per atom and volumes by 1.5% on average. Its competing phases and elements may have used any of our builds. Put on one zero, their energies agreed within 0.13 meV per atom in nine of ten, but about one magnetic run in fifty ended in another state."}, "notes": ["A learned potential took the relaxation's first steps, and DFT finished it. No distortion of lower symmetry was looked for, except any that an order of spins or orbitals brings, so the crystal may be unstable against one.", "The values with spin–orbit coupling rest on a further run, with no atom moved. All the others leave it out. In our tests on six compounds, our DFT code and VASP differed by 0.01 eV per atom on average in the coupling's effect on the formation energy.", "The hull is built from a list of measured and predicted phases of these elements, in the same method. Most of those were relaxed by a learned potential and then loosely by DFT, which in a few left the potential's cell as it was.", "In our tests the cohesive energies of 22 transition metals missed by 0.4 eV per atom on average, and a compound carries its elements' errors in proportion.", "The states at the Fermi level are averaged over about 0.1 eV.", "A label such as Au1 counts that element's sites, in the structure's order.", "The formation energy is relative to double hcp La, fcc Au and hcp Zn."], "values": {"formation_energy_eV_per_atom": -0.69, "energy_above_hull_meV_per_atom": 37, "cohesive_energy_eV_per_atom": 3.75, "band_gap_eV": 0.0, "states_at_fermi_level_per_eV_per_atom": 0.67, "unenhanced_sommerfeld_coefficient_mJ_per_K2_per_mol_of_atoms": 1.58, "density_g_per_cm3": 11.21, "volume_Å3_per_atom": 22.15, "magnetic_order": "none", "formation_energy_with_spin_orbit_eV_per_atom": -0.707, "band_gap_with_spin_orbit_eV": 0.0, "states_at_fermi_level_with_spin_orbit_per_eV_per_atom": 0.66, "dimensions_of_bonding": 3, "is_polar": false, "nearest_neighbours_Å": {"Au–Zn": 2.55, "La–Au": 3.28}, "neighbours": {"La": "8 Au (6 at 3.28 and 2 at 3.36 Å), 4 Zn at 3.37 Å and 2 La at 4.01 Å [2 more Au at 3.85 Å]", "Au1": "1 Zn at 2.55 Å, 2 Au at 2.79 Å and 6 La (4 at 3.28 and 2 at 3.36 Å)", "Au2": "4 Zn at 2.61 Å, 4 Au at 3.11 Å and 2 La at 3.28 Å", "Zn": "5 Au (1 at 2.55 and 4 at 2.61 Å) and 4 La at 3.37 Å"}, "lowest_mixture_of_other_formulas": [{"formula": "La2Au6Zn3", "space_group": "R-3c", "share_of_atoms": 0.44, "formation_energy_eV_per_atom": -0.661, "structure_is_by_analogy": true}, {"formula": "La2Au3Zn", "space_group": "Fmmm", "share_of_atoms": 0.42, "formation_energy_eV_per_atom": -0.825, "structure_is_from": "OQMD"}, {"formula": "La3Au5Zn6", "space_group": "Immm", "share_of_atoms": 0.14, "formation_energy_eV_per_atom": -0.622, "structure_is_by_analogy": true}], "energy_above_that_mixture_meV_per_atom": 35}, "structure": {"cell": {"a": 4.009, "b": 19.015, "c": 4.648}, "sites": [["La", "4c", 0, 0.101, 0.25], ["Au", "4c", 0, 0.4594, 0.25], ["Au", "4c", 0, 0.7376, 0.25], ["Zn", "4c", 0, 0.3253, 0.25]], "relaxed_in": "r²SCAN", "before_relaxation": {"source": "a calculated one from the Alexandria database", "space_group": "Cmcm", "cell": {"a": 3.938, "b": 19.341, "c": 4.742}, "sites": [["La", "4c", 0, 0.0996, 0.25], ["Au", "4c", 0, 0.4605, 0.25], ["Au", "4c", 0, 0.734, 0.25], ["Zn", "4c", 0, 0.3267, 0.25]]}}, "notes_on_the_results": {"notes": ["The crystal lies 37 meV per atom above another structure of this formula, one built by analogy with a form of PrAu₂Zn, in space group Pnma. That structure has a formation energy of −0.727 eV per atom and 21.4 Å³ per atom, and is listed with 16 atoms in its primitive cell. On its own mesh of k-points, that structure's gap is zero in r²SCAN.", "No lower state came from starting with parallel or opposed spins."]}, "run_times": {"relaxation_and_ground_state": ["The learned potential PET-MAD, first guess at the structure, which DFT may not use (8 atoms): 17 s on 4 vCPUs (Intel Xeon).", "Our DFT code, r²SCAN single point, 9 runs (8 atoms): from 8 s (60 k-points, spin-polarised) to 53 s (216 k-points, spin-polarised, light settings) on 4 vCPUs, summing to 3.9 min.", "Our DFT code, r²SCAN single point, 4 runs (16 atoms, spin-polarised, light settings): from 18 s (100 k-points) to 40 s (144 k-points) on 16 vCPUs (Intel Xeon), summing to 2.1 min.", "Our DFT code, r²SCAN relaxation, 2 runs (8 atoms): 18 s (280 k-points, 6 steps) and 19 s (560 k-points, 5 steps) on 16 vCPUs (Intel Xeon).", "Our DFT code, r²SCAN single point with band energies (8 atoms, 280 k-points, bands at 228 k-points): 17 s on 16 vCPUs (Intel Xeon).", "Our DFT code, r²SCAN single point with density of states (8 atoms, 189 k-points, 1,512-point k-mesh for the density of states): 10 s on 16 vCPUs (Intel Xeon).", "Our DFT code, r²SCAN+SOC single point with density of states (8 atoms, 189 k-points, 1,512-point k-mesh for the density of states): 67 s on 16 vCPUs (Intel Xeon).", "Together these used 85 vCPU-minutes."]}}